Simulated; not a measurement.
{"formula": "CaHfZr2N4", "space_group": "Imma", "property": "electric field gradients and quadrupole couplings", "method": {"name": "r²SCAN", "program": "dft", "known_error": "In our tests on 74 crystals, 83 quadrupole couplings of various elements lay typically 10% from the measured ones, and within 25% four times in five, though small ones can be far off."}, "notes": ["The gradients are for atoms at rest. Vzz is the tensor's principal value of largest size. A coupling is the size of eQVzz/h, for the isotope's tabulated quadrupole moment Q (Stone, IAEA, INDC(NDS)-0833, 2021). A site's number counts its element's sites in the structure's order.", "Spin–orbit coupling is left out, which can move the gradients at and beside Hf. In our tests it moved some heavy elements' by next to nothing, and Bi's in Bi₂Se₃ by over half."], "values": {"sites": {"Ca": {"Vzz_1e21_V_per_m2": 0.96, "asymmetry": 0.13, "isotope": "43Ca", "quadrupole_coupling_size_MHz": 0.95, "highest_NQR_line_MHz": 0.203}, "Hf": {"Vzz_1e21_V_per_m2": -3.28, "asymmetry": 0.11, "isotope": "177Hf", "quadrupole_coupling_size_MHz": 267, "highest_NQR_line_MHz": 57.2}, "Zr1": {"Vzz_1e21_V_per_m2": 1.14, "asymmetry": 0.4, "isotope": "91Zr", "quadrupole_coupling_size_MHz": 4.85, "highest_NQR_line_MHz": 1.41}, "Zr2": {"Vzz_1e21_V_per_m2": -1.78, "asymmetry": 0.61, "isotope": "91Zr", "quadrupole_coupling_size_MHz": 7.57, "highest_NQR_line_MHz": 2.14}, "N1": {"Vzz_1e21_V_per_m2": 1.1, "asymmetry": 0.09, "Vzz_axis": "along c (along its bonds to Hf and Zr)", "isotope": "14N", "quadrupole_coupling_size_MHz": 0.545, "highest_NQR_line_MHz": 0.421}, "N2": {"Vzz_1e21_V_per_m2": -1.1, "asymmetry": 0.09, "Vzz_axis": "along its bonds to Ca and Zr", "isotope": "14N", "quadrupole_coupling_size_MHz": 0.542, "highest_NQR_line_MHz": 0.419}}}, "structure": {"cell": {"a": 6.522, "b": 6.568, "c": 9.232}, "sites": [["Ca", "4c", 0.25, 0.25, 0.25], ["Hf", "4a", 0, 0, 0], ["Zr", "4b", 0, 0, 0.5], ["Zr", "4d", 0.25, 0.25, 0.75], ["N", "8h", 0, 0.0171, 0.7526], ["N", "8i", 0.2439, 0.25, 0.9939]], "relaxed_in": "r²SCAN", "starting_structure": "a calculated one from the Alexandria database"}, "ground_state": {"method": "r²SCAN", "program": "dft", "energy_above_hull_meV_per_atom": 42, "magnetic_order": "none"}, "notes_on_the_results": {"notes": ["By Löwdin's projections, N1's p orbital along the axis of Vzz holds 1.41 electrons, and the two across it 1.43 each on average; N2's p orbital along the axis of Vzz holds 1.44 electrons, and the two across it 1.42 each on average. These counts move charge from anions to cations, so they compare only between sites with like neighbours, and to about 0.03 electron. In our tests an imbalance of under 0.2 electron followed the gradient poorly.", "At Ca, Hf, Zr1 and Zr2, a coarser mesh of k-points may change the gradient by up to a quarter, or by 0.04 × 10²¹ V/m² where it is small."]}, "run_times": {"this_property": ["r²SCAN single point with electric field gradients, 2 runs (16 atoms): 7 s (8×8×8 k-mesh) and 16 s (10×10×10 k-mesh) on 16 vCPUs (AMD EPYC).", "r²SCAN single point (16 atoms, 8×8×8 k-mesh): 23 s on 16 vCPUs (Intel Xeon).", "Together these used 12 vCPU-minutes."]}}